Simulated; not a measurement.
{"formula": "ScUS3", "space_group": "Cmcm", "property": "dielectric response", "method": {"name": "PBEsol+U (U = 4 eV on uranium) perturbation theory, at 0 K", "program": "dft", "known_error": "In our tests of PBEsol on magnetic insulators, nearly all with a U, the electronic permittivity was typically 17% above the measured one (17 crystals, whose mean errors ran from 5 to 40%), and the static one typically 15% off, mostly too high, and at worst by about 43% (19, many measured at room temperature)."}, "notes": ["The values leave out spin–orbit coupling.", "The remaining notes are on the crystal's structure and ground state.", "A partly filled 5f shell has several states in r²SCAN, and a calculation can end in one that is up to 0.1 eV per atom above the lowest, with another gap and another ranking of the magnetic orders.", "The ground state's moments on uranium are the spins alone, without the orbital moments that spin–orbit coupling brings. The real moments on uranium, and their order, may be quite different, or they may vanish.", "r²SCAN puts the filled 5f levels of uranium too high and the empty ones too low, so the real gap may be much wider than r²SCAN's.", "The ground state's two gaps alone don't show whether spin–orbit coupling has inverted the bands.", "r²SCAN can choose the wrong magnetic order, or give one to a crystal that really has none."], "structure": {"cell": {"a": 3.76, "b": 12.221, "c": 9.224}, "sites": [["Sc", "4a", 0, 0, 0], ["U", "4c", 0, 0.2526, 0.25], ["S", "4c", 0, 0.9192, 0.25], ["S", "8f", 0, 0.3596, 0.5605]], "relaxed_in": "r²SCAN", "starting_structure": "a calculated one from the Materials Project"}, "values": {"static_permittivity": null, "electronic_permittivity": null, "ionic_permittivity": null, "refractive_index": null, "principal_refractive_indices": null, "birefringence": null, "reflectance_below_the_gap": null, "electronic_polarisability_Å3_per_formula_unit": null, "static_permittivity_tensor": null, "electronic_permittivity_tensor": null, "born_charges_e": null, "infrared_active_frequencies_cm-1": null, "permittivity_that_each_adds": null, "other_optical_frequencies_cm-1": null, "highest_polar_longitudinal_frequency_cm-1": null}, "ground_state": {"method": "r²SCAN", "program": "dft", "energy_above_hull_meV_per_atom": 0, "magnetic_order": "antiferromagnetic"}, "notes_on_the_results": {"notes": ["No permittivity is given. In r²SCAN the gap is under 0.3 eV, so the crystal was relaxed again in PBEsol+U, with a U of 4 eV on uranium. These results are for that crystal, and the structure that is given is the one from which it began. The new cell is 1.4% smaller, and its gap on the k-mesh is 0.05 eV. In PBEsol+U the crystal has no gap, so it screens a steady field completely."]}, "run_times": {"this_property": ["r²SCAN+U single point, 4 runs (20 atoms, spin-polarised): from 47 s to 2.2 min (both of those: 20 k-points) on 4 vCPUs (AMD EPYC), summing to 4.9 min.", "r²SCAN+U single point (20 atoms, 216 k-points, spin-polarised): 61 s on 16 vCPUs (AMD EPYC).", "r²SCAN+U search for the lowest filling of the orbitals, 2 runs (20 atoms, 6 k-points, spin-polarised, light settings): 26 s to 2.7 min each on 4 vCPUs (AMD EPYC).", "r²SCAN+U relaxation (20 atoms, 96 k-points, spin-polarised, 7 steps): 2.9 min on 16 vCPUs (AMD EPYC).", "PBEsol+U single point, 4 runs (20 atoms, spin-polarised): from 36 s (12 k-points, light settings) to 51 s (20 k-points) on 4 vCPUs (AMD EPYC), summing to 3.0 min.", "PBEsol+U single point (20 atoms, 216 k-points, spin-polarised): 75 s on 16 vCPUs (AMD EPYC).", "PBEsol+U search for the lowest filling of the orbitals, 2 runs (20 atoms, 6 k-points, spin-polarised, light settings): 22 to 36 s each on 4 vCPUs (AMD EPYC).", "PBEsol+U relaxation, 2 runs (20 atoms, spin-polarised): 67 s (96 k-points, 2 steps) and 2.2 min (48 k-points, 7 steps) on 16 vCPUs (AMD EPYC).", "PBEsol+U single point with band energies, 5 runs (20 atoms, 216 k-points, spin-polarised): from 51 s (bands at 37 k-points) to 1.8 min (bands at 120 k-points) on 16 vCPUs (AMD EPYC), summing to 5.8 min.", "Together these used 4.6 vCPU-hours."]}}